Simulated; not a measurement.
{"formula": "Zr6CrSi2", "space_group": "P-62m", "property": "Bader charges", "method": {"name": "r²SCAN, with Bader's analysis of the density", "program": "our DFT code", "known_error": "In our tests on over 100 crystals, our DFT code's and VASP's mean charges of an element differed by 0.01 e in the median, and by about 0.3 e at most, in perchlorates, where our DFT code's match a calculation with all the electrons."}, "notes": ["Sites are numbered by element in the order of the structure's list, and are given only where an element's atoms differ by 0.05 e or more.", "A Bader charge is not an oxidation state: in a salt it's usually smaller, and in an alloy it also counts how the atoms share the space.", "Our own script averages the atoms' charges, and gives any maximum of the density on a bond between two like atoms of a non-metal or metalloid to those atoms.", "Electrons between the atoms, as in an electride, count as an atom's unless the density has a maximum there.", "The remaining notes are on the crystal's structure and ground state.", "r²SCAN puts the magnetic metals Cr, Fe and Co too low in energy beside many of their compounds, so one that has been made can seem unstable, most of all where that element is among its competing phases.", "r²SCAN can give a metal moments that are too large, or that the real one lacks, and can choose the wrong order."], "caution": "The crystal's structure or ground state is in some doubt; see the notes after the results.", "structure": {"cell": {"a": 7.476, "c": 3.706}, "sites": [["Zr", "3f", 0.41, 0, 0], ["Zr", "3g", 0.7437, 0, 0.5], ["Cr", "1a", 0, 0, 0], ["Si", "2d", "1/3", "2/3", 0.5]], "relaxed_in": "r²SCAN", "starting_structure": "a guess, made by putting other elements into a known structure and scaling its cell"}, "values": {"mean_charges_e": {"Zr": 0.97, "Cr": -1.79, "Si": -2.0}, "charges_of_unlike_sites_e": {"Zr1": 1.09, "Zr2": 0.85}, "mean_basin_volumes_Å3": {"Zr": 17.5, "Cr": 22.7, "Si": 25.9}}, "ground_state": {"method": "r²SCAN", "program": "our DFT code", "energy_above_hull_meV_per_atom": 136, "magnetic_order": "antiferromagnetic"}, "notes_on_the_results": {"notes": ["The remaining notes are on the crystal's structure and ground state.", "Against the structure on which the magnetic orders were first compared, the lowest one's relaxation strains the crystal by up to 1.0%."]}, "run_times": {"this_property": ["Our DFT code, r²SCAN single point with Bader charges (18 atoms, 384 k-points, spin-polarised): 6.1 min on 16 vCPUs (AMD EPYC)."]}}